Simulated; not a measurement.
{"formula": "MgPtTeO6", "space_group": "P-31c", "property": "effective masses", "method": {"name": "r²SCAN without spin–orbit coupling or phonons, as the bare bands' conductivity masses, averaged over each edge's carriers at 300 K", "program": "The DFT code and BoltzTraP2 26.3.1"}, "notes": ["A carrier's mass is the harmonic mean over directions.", "The distance to the next band is the least at one k-point, among the states within 0.1 eV of the edge.", "Spin–orbit coupling on its heavy atoms can change the masses markedly.", "Coordinates of k are in the reciprocal axes of the conventional cell.", "The remaining notes are on the crystal's structure and ground state.", "In our tests on compounds of Rh, Ir, Pd, Pt or Au with oxygen or a halogen, the gap in r²SCAN was typically 30 to 50% narrower than HSE06's, which may itself be too wide."], "caution": "Some of these results are doubtful; see the notes after them.", "structure": {"cell": {"a": 5.127, "c": 8.96}, "sites": [["Mg", "2b", 0, 0, 0], ["Pt", "2c", "1/3", "2/3", 0.25], ["Te", "2d", "2/3", "1/3", 0.25], ["O", "12i", 0.0099, 0.354, 0.6326]], "relaxed_in": "r²SCAN", "starting_structure": "a calculated one from the Alexandria database"}, "values": {"electron_mass_mₑ": 1.4, "electron_masses_by_direction_mₑ": {"in the ab plane": 1.3, "along c": 1.8}, "electron_density_of_states_mass_mₑ": 4.3, "effective_density_of_conduction_states_at_300_K_per_cm3": 2.3e+20, "conduction_bottom_at": "near k = (0.22, 0.22, 0.35)", "distance_to_the_next_conduction_band_eV": 0.17, "hole_mass_mₑ": 3.3, "hole_masses_by_direction_mₑ": {"in the ab plane": 3.5, "along c": 3.0}, "hole_density_of_states_mass_mₑ": 11, "effective_density_of_valence_states_at_300_K_per_cm3": 9.5e+20, "valence_top_at": "near k = (0.53, −0.06, 0.35)", "distance_to_the_next_valence_band_eV": 0.0}, "ground_state": {"method": "r²SCAN", "program": "dft", "energy_above_hull_meV_per_atom": 0, "magnetic_order": "none"}, "notes_on_the_results": {"on_the_method": {"known_error": "We have no test on bands as narrow as its holes', whose masses depend strongly on the functional, and whose real carriers often hop as small polarons."}}, "run_times": {"this_property": ["r²SCAN single point with band energies, 2 runs (18 atoms, 48 k-points): 7 s (bands at 2 k-points) and 16 s (bands at 40 k-points) on 4 vCPUs (AMD EPYC).", "r²SCAN single point with band energies, 4 runs (18 atoms, 48 k-points): from 15 s (bands at 234 k-points) to 22 s (bands at 320 k-points) on 16 vCPUs (AMD EPYC), summing to 73 s.", "BoltzTraP2, band interpolation and Boltzmann transport (18 atoms, 8 bands, 481 irreducible k-points): 9 s on 4 vCPUs (AMD EPYC).", "Together these used 22 vCPU-minutes."]}}